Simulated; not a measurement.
{"formula": "Sr5Mg2Zn", "space_group": "Pbam", "property": "magnetic moments under pressure", "method": {"name": "r²SCAN, from cells of slightly less and more volume with the shape and atoms relaxed, at 0 K", "program": "dft", "known_error": "In our tests of r²SCAN on three strongly magnetic metals, the net moment's fall with pressure was within 12% of the measured one in two of them, but three times too small in YFe₂, and in 29 crystals whose d ln m/d ln V was 1 or more, another meta-GGA found no magnetic order in half, and typically differed by a factor of two in the rest."}, "caution": "The crystal's structure or ground state is in some doubt; see the notes after the results.", "values": {"log_moment_slope_with_log_volume": 1.28, "hydrostatic_bulk_modulus_GPa": 17.4}, "structure": {"cell": {"a": 7.555, "b": 14.415, "c": 5.819}, "sites": [["Sr", "2a", 0, 0, 0], ["Sr", "4g", 0.1176, 0.285, 0], ["Sr", "4h", 0.1678, 0.5966, 0.5], ["Mg", "4h", 0.1396, 0.8569, 0.5], ["Zn", "2c", 0, 0.5, 0]], "relaxed_in": "r²SCAN", "starting_structure": "a calculated one from the Alexandria database"}, "ground_state": {"method": "r²SCAN", "program": "dft", "energy_above_hull_meV_per_atom": 57, "magnetic_order": "antiferromagnetic"}, "notes_on_the_results": {"notes": ["With 2% less and more volume (steps of 0.02 in ln V), and the shape and atoms relaxed, in the same magnetic order, the pressure changes by +0.36 and −0.33 GPa, which is a bulk modulus of 17.4 GPa. Each 1% of volume changes a by 0.44%, b by 0.30% and c by 0.26%.", "The integral of the spin density's size, which is 0.21 μB per atom, changes by −2.55% when squeezed and by +2.55% when stretched, so d ln m/d ln V is 1.28.", "The remaining notes are on the crystal's structure and ground state.", "Only some starts reach its moments, and DFT often gives such a metal moments that the real one lacks, so this one's may not be real."]}, "run_times": {"this_property": ["r²SCAN relaxation in a fixed cell, 8 runs (16 atoms, 168 k-points, spin-polarised): from 3.0 min (1 step) to 11 min (3 steps) on 16 vCPUs (Intel Xeon), summing to 51 min."]}}